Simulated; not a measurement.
{"series": "recombinative desorption, as the cover of the other sites changes (reaction: Cl* + H* → HCl(g); crystal: Si; face: (001)-2×1; a guest atom: with one Sb atom as the first atom's partner in its dimer; at neighbouring atoms of two dimers in one row (Si–Cl and Si–H))", "what_changes": "the cover of the other sites", "about": "These values are gathered from the members' own records, and the series may have further members that aren't given here. A pair of members is compared in the methods that have both. The methods disagree on it if two put it in opposite orders, each by more than any stated margin, and it's otherwise too close to tell if one is within that margin. Signs are counted likewise. A percentage is null where the mean size is within the margin. Agreement between methods doesn't show that they're right.", "quantities": [{"quantity": "the reaction energy, in eV", "methods_and_checks": ["Plane-wave PAW DFT on slabs in the DFT code, with no zero-point terms. A learned potential proposed the structures, r²SCAN+rVV10 converged them, and any other method is a single point on those. This sort of step missed our check against measurements. Against 6 measured barriers to the desorption of H₂ from Si, Ge and diamond, and of HCl and HBr from Ge, with zero-point terms added and the lowest of our mechanisms for each, r²SCAN+rVV10 was off by 0.33 eV on average (15% of their mean size), and too high in 4. On the same structures the error was 0.34 eV (15%) in HSE06-D3(BJ), 0.43 eV (19%) in rev-vdW-DF2, 0.49 eV (21%) in RPBE. Of 8 differences over 0.3 eV between those cases, r²SCAN+rVV10 had the right sign in 8, and was off by 0.63 eV (39%) on average. Most of the references rest on desorption peaks with an assumed prefactor, and are uncertain by about 15%. The largest misses, on diamond, are each for one mechanism. RPBE has no dispersion term, so can put a state that dispersion binds, as it does a large adsorbed molecule, far too high. The methods' agreement is therefore also counted without it."], "members": [{"member": "H", "r²SCAN+rVV10": 3.19, "HSE06-D3(BJ)": 3.18, "rev-vdW-DF2": 3.12, "RPBE": 2.76, "ωB97M-V": 3.55}, {"member": "none", "note": "Its own record lists a doubt.", "r²SCAN+rVV10": 3.0, "HSE06-D3(BJ)": 2.94, "rev-vdW-DF2": 2.73, "RPBE": 2.39}], "agreement": {"margin": 0.03, "all methods but RPBE": {"on_each_member's_sign": {"agree": 2, "disagree": 0}, "on_each_pair's_order": {"agree": 1, "disagree": 0}}, "all methods": {"on_each_member's_sign": {"agree": 2, "disagree": 0}, "on_each_pair's_order": {"agree": 1, "disagree": 0}}, "HSE06-D3(BJ) against r²SCAN+rVV10": {"on_each_member's_sign": {"agree": 2, "disagree": 0}, "on_each_pair's_order": {"agree": 1, "disagree": 0}, "mean_difference": -0.035, "mean_absolute_difference_as_percent_of_the_mean_size": 1.1, "mean_absolute_difference_in_changes_between_members_as_percent_of_their_mean_size": 26.3}, "rev-vdW-DF2 against r²SCAN+rVV10": {"on_each_member's_sign": {"agree": 2, "disagree": 0}, "on_each_pair's_order": {"agree": 1, "disagree": 0}, "mean_difference": -0.17, "mean_absolute_difference_as_percent_of_the_mean_size": 5.5, "mean_absolute_difference_in_changes_between_members_as_percent_of_their_mean_size": 105.3}, "RPBE against r²SCAN+rVV10": {"on_each_member's_sign": {"agree": 2, "disagree": 0}, "on_each_pair's_order": {"agree": 1, "disagree": 0}, "mean_difference": -0.52, "mean_absolute_difference_as_percent_of_the_mean_size": 16.8, "mean_absolute_difference_in_changes_between_members_as_percent_of_their_mean_size": 94.7}}}]}